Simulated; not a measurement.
{"formula": "NbS2Cl2", "space_group": "C2/m", "property": "relaxed structure and ground state", "method": {"name": "r²SCAN", "program": "dft", "in_general": "The crystal is relaxed with density functional theory in a plane-wave PAW code, using r²SCAN, a meta-GGA functional, with spin. DFT starts from a learned potential's guess (PET-MAD or PET-OMat) where that lies near the starting structure, and from the starting structure too where the guess goes far. A few collinear magnetic orders are tried wherever a moment survives, and the relaxation keeps the starting symmetry unless such an order lowers it. All this is at 0 K, for perfectly ordered crystals, without zero-point energy, spin–orbit coupling, a Hubbard U or long-range dispersion forces."}, "values": {"volume_Å3_per_atom": 23.06, "density_g_per_cm3": 3.28, "formation_energy_eV_per_atom": -1.239, "cohesive_energy_eV_per_atom": 4.23, "band_gap_eV": 1.73, "least_direct_gap_eV": 1.73, "magnetic_order": "none"}, "structure": {"cell": {"a": 6.317, "b": 11.14, "c": 7.008, "beta": 110.75}, "sites": [["Nb", "4g", 0, 0.1289, 0], ["S", "4i", 0.1481, 0, 0.3099], ["S", "4i", 0.3408, 0, 0.135], ["Cl", "8j", 0.2233, 0.2073, 0.7804]], "relaxed_in": "r²SCAN", "starting_structure": "a measured one from the Crystallography Open Database", "before_relaxation": {"space_group": "C2/m", "cell": {"a": 6.278, "b": 11.091, "c": 6.693, "beta": 111.06}, "sites": [["Nb", "4g", 0, 0.1295, 0], ["S", "4i", 0.1468, 0, 0.3242], ["S", "4i", 0.3441, 0, 0.1477], ["Cl", "8j", 0.2214, 0.2077, 0.7653]]}}, "measured": ["Measured at an unlisted temperature: a = 6.278 Å, b = 11.091 Å, c = 6.693 Å and β = 111.06° (Rijnsdorp et al., Journal of Solid State Chemistry 30, 365, 1979; COD 1522781). The relaxed volume is 6.0% larger. In the measured cell, the relaxed fractional coordinates put every atom within 0.10 Å of its measured place."], "notes_on_the_results": {"notes": ["Relaxed NbS₂Cl₂: space group C2/m, 10 atoms in the primitive cell, 23.06 Å³ per atom, 3.28 g/cm³", "Neighbours: Nb has 4 S (2 at 2.48 and 2 at 2.49 Å), 4 Cl (2 at 2.58 and 2 at 2.62 Å) and 1 Nb at 2.87 Å. S1 has 1 S at 2.01 Å and 2 Nb at 2.49 Å. S2 has 1 S at 2.01 Å and 2 Nb at 2.48 Å. Cl has 2 Nb at 2.58 and 2.62 Å (106° apart).", "The strongest bonds, judged by their lengths, form layers, and the shortest contact between those is S–S at 3.76 Å.", "Formation energy: −1.239 eV per atom, from bcc Nb (space group Im-3m), orthorhombic S₈ (space group Fddd) and Cl₂ molecules.", "Magnetism: no moments survive from a start with parallel spins.", "Band gap (r²SCAN): 1.73 eV, direct, at the zone-boundary point k = (0, 1, 0.5). Here k is in the reciprocal axes of the conventional cell."]}, "run_times": {"this_calculation": ["r²SCAN single point (10 atoms, 45 k-points, spin-polarised): 11 s on 4 vCPUs (AMD EPYC).", "r²SCAN relaxation (10 atoms, 45 k-points, 8 steps): 15 s on 4 vCPUs (AMD EPYC).", "r²SCAN relaxation (10 atoms, 180 k-points, 2 steps): 4 s on 16 vCPUs (AMD EPYC).", "r²SCAN single point with band energies (10 atoms, 45 k-points, bands at 97 k-points): 7 s on 16 vCPUs (AMD EPYC).", "r²SCAN single point with band energies, 2 runs (10 atoms, 45 k-points): 13 s (bands at 11 k-points) and 15 s (bands at 28 k-points) on 4 vCPUs (AMD EPYC).", "Together these used 6.5 vCPU-minutes."]}}